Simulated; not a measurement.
{"formula": "Mo3Si", "space_group": "Pm-3n", "property": "vacancy", "of": {"defect": "Mo vacancy", "charge": 0}, "method": {"name": "r²SCAN supercell, relaxed in a fixed cell", "program": "dft", "known_error": "In 25 pure metals the vacancy's energy was 0.3 eV from the measured one on average and up to 1.1 eV off; no alloy or metallic compound was checked, and of magnetic compounds only two oxides, whose O vacancies were 0.3 and 0.9 eV too high."}, "notes": ["It is in a supercell of 64 atoms that repeats every 9.8 Å.", "In the compound the chemical potential of Mo is at most its element's, and wherever it is lower, the vacancy costs less by as much."], "values": {"formation_energy_with_its_atom_put_in_its_element_eV": 2.43, "the_same_with_no_atom_moved_eV": 2.8, "element_as": "bcc Mo (space group Im-3m)", "change_of_net_moment_muB": 0.0}, "structure": {"cell": {"a": 4.885}, "sites": [["Mo", "6c", 0.25, 0, 0.5], ["Si", "2a", 0, 0, 0]], "relaxed_in": "r²SCAN", "starting_structure": "a measured one from the Crystallography Open Database"}, "ground_state": {"method": "r²SCAN", "program": "dft", "energy_above_hull_meV_per_atom": 0, "magnetic_order": "none"}, "notes_on_the_results": {"notes": ["Relaxing moves the nearest atoms: 2 Mo by 0.14 Å inwards on average; 4 Si by 0.06 Å inwards on average.", "A learned potential (PET-OMat) gave DFT its first guess, and found no other low minimum by pushing the atoms around this vacancy."]}, "run_times": {"this_property": ["The learned potential PET-OMat, relaxations of a supercell with a vacancy (63 atoms, 1 defect position): 28 s on 16 vCPUs (Intel Xeon).", "r²SCAN relaxation in a fixed cell, 2 runs (3×3×3 k-mesh, 4 steps): 3.2 min (63 atoms) and 3.9 min (64 atoms) on 16 vCPUs.", "r²SCAN single point, 4 runs (63 atoms): from 36 s (3×3×3 k-mesh) to 5.4 min (256 k-points) on 16 vCPUs (Intel Xeon), summing to 14 min.", "r²SCAN single point, 2 runs (8 atoms): 3 s (6×6×6 k-mesh) and 11 s (2,048 k-points) on 4 vCPUs (Intel Xeon).", "Together these used 5.7 vCPU-hours.", "Its runs, timed or not, include those on the perfect crystal, but not any shared ones behind its element's energy."]}}